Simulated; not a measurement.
{"formula": "LaNiC2", "space_group": "Cc", "property": "plasma frequency and Fermi velocity", "method": {"name": "r²SCAN", "program": "The DFT code and BoltzTraP2 26.3.1", "known_error": "In our tests on 28 metals, its plasma frequencies missed the measured ones by 13% in the median and were mostly too high, most of all in the magnets Fe and FeSn, at 1.7 and 2.6 times the measured."}, "notes": ["BoltzTraP2 interpolated the bands from 516 irreducible k-points. The sums over the Fermi surface are at 300 K, without spin–orbit coupling. The plasma frequency is Drude's, unscreened. All electrons are taken to have one mean free path λ, which isn't calculated. Correlations that make electrons heavier are left out."], "caution": "The crystal's structure or ground state is in some doubt; see the notes after the results.", "structure": {"cell": {"a": 5.468, "b": 5.486, "c": 7.526, "beta": 102.86}, "sites": [["La", "4a", 0, 0.0801, 0], ["Ni", "4a", 0.0567, 0.4252, 0.6977], ["C", "4a", 0.3328, 0.1804, 0.7778], ["C", "4a", 0.481, 0.0779, 0.9277]], "relaxed_in": "r²SCAN", "starting_structure": "a calculated one from the Alexandria database"}, "values": {"plasma_frequency_eV": 2.24, "rms_fermi_velocity_1e5_m_per_s": 2.5, "resistivity_times_mean_free_path_1e-16_ohm_m2": 26.0, "lowest_plasma_frequency_eV": 1.89, "highest_plasma_frequency_eV": 2.68, "resistivity_times_mean_free_path_along_best_axis_1e-16_ohm_m2": 19.7, "resistivity_times_mean_free_path_along_worst_axis_1e-16_ohm_m2": 32.6}, "ground_state": {"method": "r²SCAN", "program": "dft", "energy_above_hull_meV_per_atom": 15, "magnetic_order": "none"}, "notes_on_the_results": {"notes": ["The plasma frequency is 2.68 eV at 21° from a, 2.05 along b and 1.89 at 7° from [101], with a root mean square of 2.24. On their own k-mesh, these sums have 0.42 states per eV and atom at the Fermi level.", "The resistivity times λ is 19.7 × 10⁻¹⁶ Ω m² at 19° from a, 29.4 along b and 32.6 at 19° from the normal to the ab plane, with a harmonic mean of 26.0.", "The remaining notes are on the crystal's structure and ground state.", "The crystal lies 15 meV per atom above another structure of this formula, one from the Materials Project in space group Amm2."]}, "run_times": {"this_property": ["r²SCAN single point with band energies, 3 runs (8 atoms, 400 k-points): from 12 s (bands at 199 k-points) to 18 s (bands at 516 k-points) on 16 vCPUs (AMD EPYC), summing to 45 s.", "BoltzTraP2, band interpolation and Boltzmann transport, 2 runs (8 atoms, 3 bands): 2 s (199 irreducible k-points) and 3 s (516 irreducible k-points) on 4 vCPUs (Intel Xeon).", "Together these used 12 vCPU-minutes."]}}